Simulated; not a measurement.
{"formula": "V2O5", "space_group": "Cc", "property": "Seebeck coefficient against doping and temperature", "of": {"carriers": "electrons"}, "method": {"name": "Boltzmann equation at a constant relaxation time, on HSE06's bands with spin–orbit coupling, as our own script fitted them to its levels and r²SCAN's", "program": "The DFT code and BoltzTraP2 26.3.1", "known_error": "In our only tests with gaps over 1 eV in r²SCAN, on three oxides and TiCoSb, whose gaps reach 2.2 eV, it fell short of all 14 measured coefficients, typically by a third."}, "notes": ["BoltzTraP2 interpolated the bands from 260 k-points that symmetry leaves distinct, and misses further points near the edges by about 1 meV.", "Each mass is that of one parabolic band with as many electrons and the same conductivity or Seebeck coefficient.", "The values without an axis are for grains of all orientations side by side. In so low a symmetry the axes are the conductivity's principal ones, which are found anew at each doping and temperature.", "While one sign of carrier conducts, the coefficient depends on how the relaxation time changes with energy, and not on its length. The second set of values has scattering in proportion to the density of states, which in doped crystals missed measurements by more, nearly always falling short, and sometimes had the wrong sign.", "The highest power factor is sought among the dopings of 10¹⁷ to 10²¹ per cm³ that give the coefficient the carriers' own sign, and leave the Fermi level within 0.5 eV of the gap.", "Doping only moves the Fermi level in the static crystal's bands, which is crude at 10²¹ per cm³. Phonon drag and polarons are left out, and whether the crystal can be so doped or so heated isn't calculated.", "The remaining notes are on the crystal's structure and ground state.", "The gap in r²SCAN is typically 20 to 30% too narrow, by our tests."], "caution": "The crystal's structure or ground state is in some doubt; see the notes after the results.", "values": {"net_doping_per_cm3": [1e+18, 1e+19, 1e+20, 1e+21], "seebeck_coefficient_microvolt_per_K": {"300 K": [-552, -355, -170, -55], "600 K": [-648, -450, -257, -98], "900 K": [-702, -504, -308, -129]}, "seebeck_coefficient_with_scattering_by_density_of_states_microvolt_per_K": {"300 K": [-496, -301, -122, -20], "600 K": [-586, -388, -196, -43], "900 K": [-638, -440, -244, -68]}, "seebeck_coefficient_by_axis_microvolt_per_K": {"best conducting": {"300 K": [-554, -356, -172, -59], "600 K": [-652, -454, -262, -104], "900 K": [-708, -510, -314, -136]}, "second": {"300 K": [-548, -351, -166, -43], "600 K": [-636, -438, -245, -81], "900 K": [-686, -488, -291, -110]}, "third": {"300 K": [-552, -355, -171, -51], "600 K": [-647, -449, -256, -94], "900 K": [-699, -500, -304, -123]}}, "conductivity_over_relaxation_time_1e18_per_ohm_m_s": {"300 K": [0.021, 0.21, 2.0, 16], "600 K": [0.018, 0.18, 1.8, 15], "900 K": [0.016, 0.16, 1.5, 13]}, "conductivity_over_relaxation_time_by_axis_1e18_per_ohm_m_s": {"best conducting": {"300 K": [0.039, 0.39, 3.8, 32], "600 K": [0.036, 0.35, 3.5, 30], "900 K": [0.031, 0.31, 3.1, 26]}, "second": {"300 K": [0.015, 0.15, 1.4, 9.8], "600 K": [0.012, 0.12, 1.2, 8.7], "900 K": [0.0098, 0.098, 0.95, 7.2]}, "third": {"300 K": [0.0082, 0.082, 0.8, 6.5], "600 K": [0.0073, 0.073, 0.71, 5.8], "900 K": [0.0062, 0.062, 0.6, 4.9]}}, "fermi_level_above_the_conduction_band_bottom_eV": {"300 K": [-0.1, -0.04, 0.03, 0.2], "600 K": [-0.26, -0.14, -0.01, 0.18], "900 K": [-0.45, -0.27, -0.08, 0.14]}, "conductivity_mass_in_electron_masses": {"300 K": [1.4, 1.4, 1.4, 1.7], "600 K": [1.5, 1.5, 1.6, 1.9], "900 K": [1.8, 1.8, 1.8, 2.2]}, "seebeck_mass_in_electron_masses": {"300 K": [1.6, 1.6, 1.6, 1.9], "600 K": [1.7, 1.7, 1.7, 1.8], "900 K": [1.7, 1.7, 1.7, 1.7]}, "highest_power_factor_over_relaxation_time_1e10_W_per_m_K2_s": {"300 K": 6.0, "600 K": 16, "900 K": 23}, "doping_at_that_power_factor_per_cm3": {"300 K": 2e+20, "600 K": 5e+20, "900 K": 6e+20}, "seebeck_coefficient_at_that_power_factor_microvolt_per_K": {"300 K": -134, "600 K": -142, "900 K": -168}, "gap_of_these_bands_eV": 2.98}, "structure": {"cell": {"a": 7.603, "b": 7.31, "c": 7.568, "beta": 116.41}, "sites": [["V", "4a", 0, 0.1266, 0], ["V", "4a", 0.2024, 0.2708, 0.7061], ["O", "4a", 0.1191, 0.2632, 0.9038], ["O", "4a", 0.1623, -0.0197, 0.1732], ["O", "4a", 0.3306, 0.5039, 0.3222], ["O", "4a", 0.3906, 0.245, 0.6119], ["O", "4a", 0.5167, 0.1575, 0.0203]], "relaxed_in": "r²SCAN", "starting_structure": "a calculated one from the Open Quantum Materials Database"}, "ground_state": {"method": "r²SCAN", "program": "dft", "energy_above_hull_meV_per_atom": 15, "magnetic_order": "none"}, "notes_on_the_results": {"notes": ["The bands are r²SCAN's, corrected by a fit to HSE06's own levels at 42 k-points. Near the edges the fit misses a point that is left out of it by about 4 meV, on average.", "The bands have a gap of 2.98 eV, against a gap of 1.90 eV in r²SCAN with spin–orbit coupling.", "Within 0.3 eV of their bottom, the conduction bands have minima at Γ (one valley).", "The remaining notes are on the crystal's structure and ground state.", "The crystal lies 15 meV per atom above another structure of this formula, one from our own calculations in space group P4/n."]}, "run_times": {"this_property": ["r²SCAN+SOC single point with band energies, 5 runs (14 atoms, 63 k-points): from 16 s (bands at 25 k-points) to 35 s (bands at 102 k-points) on 16 vCPUs (AMD EPYC), summing to 2.1 min.", "Gaussian-process model of a hybrid's correction to the bands, 3 runs: 1 to 3 s each on 4 vCPUs (AMD EPYC), summing to 6 s.", "HSE06+SOC single point with band energies, 2 runs (14 atoms, 30 k-points, light settings): 2.0 min (bands at 12 k-points) and 2.7 min (bands at 18 k-points) on 16 vCPUs (AMD EPYC).", "BoltzTraP2, band interpolation and Boltzmann transport (14 atoms, 22 bands, 260 irreducible k-points): 7 s on 4 vCPUs (AMD EPYC).", "BoltzTraP2, band interpolation and search for valleys (14 atoms, 22 bands, 260 irreducible k-points): 3 s on 4 vCPUs (AMD EPYC).", "Together these used 1.8 vCPU-hours."]}}